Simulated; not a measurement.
{"formula": "Mg3Ti3In2", "space_group": "Pm", "property": "altermagnetism and spin splitting", "method": {"name": "r²SCAN", "program": "dft", "known_error": "Its classing of a given order agreed with a second analysis for all 137 antiferromagnets in our tests, so it is as sure as the calculated order and structure."}, "notes": ["The remaining notes are on the crystal's structure and ground state.", "r²SCAN can give a metal moments that are too large, or that the real one lacks, and can choose the wrong order."], "caution": "The crystal's structure or ground state is in some doubt; see the notes after the results.", "values": {"is_altermagnet": false, "largest_spin_moment_within_a_sphere_μB": 1.21}, "structure": {"cell": {"a": 6.058, "b": 4.899, "c": 6.09, "beta": 119.1}, "sites": [["Mg", "1a", 0, 0, 0], ["Mg", "1a", -0.0017, 0, 0.4883], ["Mg", "1b", 0.3287, 0.5, 0.6668], ["Ti", "1a", 0.4886, 0, 0.4753], ["Ti", "1b", 0.349, 0.5, 0.1881], ["Ti", "1b", 0.8231, 0.5, 0.1667], ["In", "1a", 0.4985, 0, 0.9958], ["In", "1b", 0.8291, 0.5, 0.6724]], "relaxed_in": "r²SCAN", "starting_structure": "a calculated one from the Open Quantum Materials Database"}, "ground_state": {"method": "r²SCAN", "program": "dft", "energy_above_hull_meV_per_atom": 51, "magnetic_order": "antiferromagnetic", "kind_of_order_is_decided_in_this_method": false}, "notes_on_the_results": {"notes": ["In the calculated order, spins are parallel out to 2.94 Å, and opposed in all of the Ti2–Ti3 pairs at 3.12 Å and in none of the Ti1–Ti3 pairs at 4.16 Å. An element's sites are numbered as they come in the structure. The real crystal's pattern can be another.", "It isn't an altermagnet, since a translation takes one spin's atoms to the other's, which makes the two spins' bands the same at every k-point. None of the orders that were searched is one.", "The remaining notes are on the crystal's structure and ground state.", "The magnetic order is undecided, since the lowest states are too close to rank with confidence."]}}